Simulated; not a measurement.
{"formula": "NbS2Cl2", "space_group": "C2/m", "property": "orbital make-up of the electronic states", "method": {"name": "r²SCAN+rVV10, with Löwdin's projections of the states", "program": "our DFT code", "known_error": "In our tests on 61 crystals, our DFT code and VASP agreed within 0.05 eV on a centre and 1 point on a share nine times in ten, but another choice of orbitals often changes a share by 10 to 60% of itself, and typically moves a centre by 0.1 eV, or by 0.3 for an early metal's d and 0.7 for a metal's p."}, "notes": ["Our DFT code projects the states on free atoms' orbitals, made orthogonal by Löwdin's method, and our own script averages over energy, so counts and shares are approximate.", "A shell's centre is the mean energy of the middle 80% of its filled states, over all its element's atoms, and its marks are the means around their 10% and 90% points. Its count includes its share of the bonds, so a formally empty shell has one too.", "Energies are from the valence-band top, and states are counted down to −17 eV. A shell may have gaps between its marks, so its centre is a mean and needn't be a level. Weight in a distant band can pull a mark far out, and the centre too.", "The shares of the highest filled and the lowest empty state are means over any states that are degenerate with them. Those within 0.3 eV can differ, since a flatter band nearby can outweigh that state.", "The rest of the states lies in shells that aren't named, such as most elements' outer s, or in no orbital, as between the atoms. Most metals' empty p shells aren't projected on, so their neighbours' counts and shares take in part of that weight.", "The remaining notes are on the crystal's structure and ground state.", "The gap in r²SCAN+rVV10 is typically 20 to 30% too narrow, by our tests."], "values": {"filled_shells": {"Nb 4d": {"electrons_per_atom": 3.9, "centre_eV": null, "lower_mark_eV": null, "upper_mark_eV": -0.2}, "S 3p": {"electrons_per_atom": 4.1, "centre_eV": -4.1, "lower_mark_eV": null, "upper_mark_eV": -1.4}, "Cl 3p": {"electrons_per_atom": 5.4, "centre_eV": -3.5, "lower_mark_eV": -5.3, "upper_mark_eV": -2.0}}, "shares_within_0.3_eV_of_the_valence_band_top_percent": {"Nb 4d": 70, "Cl 3p": 15, "S 3p": 12, "the rest": 3}, "shares_within_0.3_eV_of_the_conduction_band_bottom_percent": {"S 3p": 58, "Nb 4d": 30, "Cl 3p": 3, "the rest": 9}, "shares_of_the_highest_filled_state_percent": {"Nb 4d": 70, "Cl 3p": 15, "S 3p": 13, "the rest": 2}, "shares_of_the_lowest_empty_state_percent": {"Nb 4d": 55, "S 3p": 30, "Cl 3p": 6, "the rest": 9}}, "structure": {"cell": {"a": 6.258, "b": 11.107, "c": 6.666, "beta": 110.84}, "sites": [["Nb", "4g", 0, 0.129, 0], ["S", "4i", 0.1513, 0, 0.326], ["S", "4i", 0.3448, 0, 0.1413], ["Cl", "8j", 0.2235, 0.2075, 0.769]], "relaxed_in": "r²SCAN+rVV10", "starting_structure": "a measured one from the Crystallography Open Database"}, "ground_state": {"method": "r²SCAN+rVV10", "program": "our DFT code", "energy_above_hull_meV_per_atom": 0, "magnetic_order": "none"}, "notes_on_the_results": {"notes": ["Part of Nb 4d lies far down, among the s bands, which pull its lower mark down to −10.5 eV, and can pull its centre too, which comes out at −3.45 eV, so neither is given as a value.", "Part of S 3p lies far down, among the s bands, which pull its lower mark down to −7.7 eV, so that isn't given as a value."]}, "run_times": {"this_property": ["Our DFT code, r²SCAN+rVV10 single point with density of states (10 atoms, 100 k-points, 1,089-point k-mesh for the density of states): 20 s on 16 vCPUs (AMD EPYC)."]}}